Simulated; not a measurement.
{"formula": "YbSe2", "space_group": "P4/nmm", "property": "surface energy and work function", "of": {"face": "(1 1 1)", "termination": "Yb, with Se at 0.21 Å beneath it as cut"}, "method": {"name": "r²SCAN on a slab", "program": "dft", "known_error": "In our r²SCAN tests on four faces of Fe and Ni, work functions were 0.25 to 1.0 eV too low, and Fe's mean surface energy matched measurement; other magnets' are untested."}, "notes": ["The slab was started in the crystal's magnetic order, and no other was tried at the face.", "Its f electrons can settle in other orbitals than the crystal's, which isn't checked directly. In our tests that moved a metal's surface energy by about 0.1 J/m², and made an oxide's far too high.", "The surface stress is rough: in our test on one face of a metal, it went from 0.8 to 1.9 N/m with the mesh and the thickness.", "The moments are sizes, for each element's outermost atoms, however deep those lie. Each is within a sphere whose radius is about 0.4 of its atom's shortest bond, so a change in that bond at the face changes the value by that alone.", "The cut breaks 15.7 Yb–Se (2.89 to 3.20 Å) and 3.9 Se–Se (2.81 Å) bonds per nm², for the two new faces together.", "The slab is bare and stoichiometric. A learned potential (PET-OMat) chose its cut and starting positions, from which r²SCAN relaxed it. A reconstruction may have been missed, and no other thickness was tried.", "The values leave out spin–orbit coupling.", "The remaining notes are on the crystal's structure and ground state.", "r²SCAN binds trivalent Yb too weakly, by about 0.6 eV for each Yb atom beyond its usual error, and divalent YbCl₂ by 0.4, in our tests against measurement. It also puts Yb's filled 4f levels too high, which narrows the gap of a compound of divalent Yb or closes it.", "r²SCAN can give a metal moments that are too large, or that the real one lacks, and can choose the wrong order."], "caution": "The crystal's structure or ground state is in some doubt; see the notes after the results.", "structure": {"origin_choice": 2, "cell": {"a": 3.977, "c": 8.625}, "sites": [["Yb", "2c", 0.25, 0.25, 0.2897], ["Se", "2a", 0.75, 0.25, 0], ["Se", "2c", 0.25, 0.25, 0.6331]], "relaxed_in": "r²SCAN", "starting_structure": "a calculated one from the Materials Project", "slab": {"atoms": 24, "thickness_A": 10.7, "surface_cell": {"a": 5.62, "b": 9.49, "gamma": 72.9}}}, "values": {"surface_energy_J_per_m2": 0.48, "work_function_eV": 4.8, "tensile_surface_stress_averaged_over_directions_N_per_m": 0.7, "outer_atoms_move_out_from_slab_middle_A": {"Yb": -0.27}, "moment_within_spheres_of_topmost_atoms_μB": {"Yb": 0.51}, "their_moment_within_spheres_in_the_crystal_μB": {"Yb": 0.53}}, "ground_state": {"method": "r²SCAN", "program": "dft", "energy_above_hull_meV_per_atom": 40, "magnetic_order": "ferromagnetic", "kind_of_order_is_decided_in_this_method": false}, "notes_on_the_results": {"notes": ["The remaining notes are on the crystal's structure and ground state.", "Learned potentials relaxed some other structures of this formula and put them higher, and DFT didn't calculate them, so one may still be lower.", "A distortion to a lower symmetry strains the crystal by up to 0.4%, which is averaged out in the structure that is given.", "With an open 4f shell on Yb, the crystal may really have a gap: in our tests r²SCAN left none in NaYbS₂, to which HSE06 gave 2.2 eV.", "Spin–orbit coupling takes the ground state's density of states at the Fermi level from 1.48 to 2.84 per eV per atom. So large a change may come from a sharp peak, and is then unreliable.", "Spin–orbit coupling takes the ground state's largest spin moment from 0.53 to 0.34 μB."]}, "run_times": {"this_property": ["The learned potential PET-OMat, first guess at the structure, which DFT may not use (6 atoms): 9 s on 4 vCPUs (Intel Xeon).", "The learned potential PET-OMat, screening and relaxations of candidate slabs, 3 runs (at most 96 atoms): from 27 s (1 face) to 3.3 min (13 faces) on 16 vCPUs (AMD EPYC), summing to 4.5 min.", "r²SCAN relaxation in a fixed cell, 4 runs (spin-polarised, cell with vacuum): from 36 s (12 atoms, 100 k-points, 4 steps) to 13 min (36 atoms, 20 k-points, 18 steps) on 16 vCPUs (AMD EPYC), summing to 18 min.", "r²SCAN single point, 8 runs (spin-polarised): from 27 s (6 atoms, 1,666 k-points) to 3.3 min (36 atoms, 42 k-points, cell with vacuum) on 16 vCPUs (AMD EPYC), summing to 11 min.", "Together these used 9.1 vCPU-hours.", "These runs were for 4 cuts of its faces together."]}}